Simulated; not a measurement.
{"formula": "Y6IrS5", "space_group": "C2/m", "property": "electric field gradients and quadrupole couplings", "method": {"name": "r²SCAN", "program": "dft", "known_error": "These runs use's own PAW data, which differ from the ground state's."}, "notes": ["The gradients are for atoms at rest. Vzz is the tensor's principal value of largest size. A coupling is the size of eQVzz/h, for the isotope's tabulated quadrupole moment Q (Stone, IAEA, INDC(NDS)-0833, 2021). A site's number counts its element's sites in the structure's order.", "Spin–orbit coupling is left out, which can move the gradients at and beside Ir. In our tests it moved some heavy elements' by next to nothing, and Bi's in Bi₂Se₃ by over half."], "caution": "Some of these results are doubtful; see the notes after them.", "structure": {"cell": {"a": 6.88, "b": 11.915, "c": 6.845, "beta": 109.56}, "sites": [["Y", "4i", 0.2429, 0, 0.7559], ["Y", "8j", 0.2423, 0.1622, 0.2421], ["Ir", "2a", 0, 0, 0], ["S", "2d", 0, 0.5, 0.5], ["S", "4g", 0, 0.3341, 0], ["S", "4h", 0, 0.1728, 0.5]], "relaxed_in": "r²SCAN", "starting_structure": "a calculated one from the Alexandria database"}, "values": {"sites": {"Y1": {"Vzz_1e21_V_per_m2": -4.98, "asymmetry": 0.06}, "Y2": {"Vzz_1e21_V_per_m2": -4.95, "asymmetry": 0.05}, "Ir": {"Vzz_1e21_V_per_m2": 8.2, "asymmetry": 0.3, "Vzz_axis": "at 46° to its shortest bond (to Y)", "isotope": "191Ir", "quadrupole_coupling_size_MHz": 162, "highest_NQR_line_MHz": 82.2}, "S1": {"Vzz_1e21_V_per_m2": 1.68, "asymmetry": 0.89, "isotope": "33S", "quadrupole_coupling_size_MHz": 2.82, "highest_NQR_line_MHz": 1.59}, "S2": {"Vzz_1e21_V_per_m2": 0.9, "asymmetry": 0.12, "isotope": "33S", "quadrupole_coupling_size_MHz": 1.52, "highest_NQR_line_MHz": 0.76}, "S3": {"Vzz_1e21_V_per_m2": -1.14, "asymmetry": 0.35, "isotope": "33S", "quadrupole_coupling_size_MHz": 1.91, "highest_NQR_line_MHz": 0.973}}}, "ground_state": {"method": "r²SCAN", "program": "dft", "energy_above_hull_meV_per_atom": 0, "magnetic_order": "none"}, "notes_on_the_results": {"notes": ["At Ir, a coarser mesh of k-points changes the gradient by 17%.", "By Löwdin's projections in the DFT code, Ir's d orbitals hold 8.13 electrons, and dxy + dx²−y² − (dxz + dyz)/2 − dz² is −0.01, with z along the axis of Vzz. These counts move charge from anions to cations, so they compare only between sites with like neighbours, and to about 0.03 electron. A positive imbalance makes Vzz more positive, but uneven p orbitals, which aren't counted, often outweigh it.", "The gradient at Ir is less sure than the known error says.", "At Y1, Y2, S1, S2 and S3, a coarser mesh of k-points may change the gradient by up to a quarter, or by 0.04 × 10²¹ V/m² where it is small.", "Where the asymmetry is near 1, Vzz's sign and axis say little."]}, "run_times": {"this_property": ["r²SCAN single point with electric field gradients (12 atoms, 720 k-points): 2.4 min on 4 vCPUs (Intel Xeon).", "r²SCAN single point with electric field gradients on a coarser k-mesh as a check (12 atoms, 392 k-points): 73 s on 4 vCPUs (Intel Xeon).", "r²SCAN single point (12 atoms, 392 k-points): 20 s on 16 vCPUs (AMD EPYC).", "Together these used 20 vCPU-minutes."]}}